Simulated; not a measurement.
{"formula": "BaSr2ZrO5", "space_group": "Immm", "property": "band gap under pressure", "method": {"name": "r²SCAN, from cells of slightly less and more volume with the shape and atoms relaxed, at 0 K", "program": "dft", "known_error": "In our tests of r²SCAN on nine mostly stiff crystals without moments, the gap's dE/d ln V was on average 1.0 eV from the measured one and its dE/dP 7 meV per GPa, though a soft crystal's error per GPa can be many times that."}, "notes": ["The remaining notes are on the crystal's structure and ground state.", "The gap in r²SCAN is typically 20 to 30% too narrow, by our tests."], "structure": {"cell": {"a": 4.08, "b": 6.102, "c": 11.984}, "sites": [["Ba", "2a", 0, 0, 0], ["Sr", "4j", 0.5, 0, 0.2838], ["Zr", "2c", 0.5, 0.5, 0], ["O", "2d", 0.5, 0, 0.5], ["O", "8l", 0, 0.2381, 0.3708]], "relaxed_in": "r²SCAN", "starting_structure": "a calculated one from the Alexandria database"}, "values": {"gap_slope_with_pressure_meV_per_GPa": 10.7, "gap_slope_with_log_volume_eV": -1.16, "least_direct_gap_slope_with_log_volume_eV": -1.2, "hydrostatic_bulk_modulus_GPa": 109}, "ground_state": {"method": "r²SCAN", "program": "dft", "energy_above_hull_meV_per_atom": 58, "band_gap_eV": 3.54, "magnetic_order": "none"}, "notes_on_the_results": {"notes": ["With 2% less and more volume (steps of 0.02 in ln V), and the shape and atoms relaxed, the pressure changes by +2.27 and −2.08 GPa, which is a bulk modulus of 109 GPa. Each 1% of volume changes a by 0.31%, b by 0.41% and c by 0.28%.", "The r²SCAN gap changes by +23 meV when squeezed and by −24 meV when stretched, so dE/d ln V is −1.16 eV and dE/dP is 10.7 meV per GPa.", "The least direct gap changes by +23 meV when squeezed and by −25 meV when stretched, so its dE/d ln V is −1.20 eV and its dE/dP is 11.1 meV per GPa."]}, "run_times": {"this_property": ["r²SCAN relaxation in a fixed cell, 6 runs (9 atoms, 240 k-points): from 9 s (2 steps) to 13 s (4 steps) on 16 vCPUs (AMD EPYC), summing to 62 s.", "r²SCAN single point with band energies, 3 runs (9 atoms, bands at 31 k-points): from 13 s (72 k-points) to 15 s (64 k-points) on 4 vCPUs (AMD EPYC), summing to 42 s.", "Together these used 19 vCPU-minutes."]}}